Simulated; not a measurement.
{"formula": "BaCd2As2", "space_group": "P-3m1", "property": "Seebeck coefficient against doping and temperature", "of": {"carriers": "electrons"}, "method": {"name": "Boltzmann equation at a constant relaxation time, on r²SCAN's bands with spin–orbit coupling and without rVV10", "program": "The DFT code and BoltzTraP2 26.3.1", "known_error": "In our tests on 18 doped crystals with gaps under 1 eV in r²SCAN, it missed 76 measured coefficients by 24 μV/K in the median, and nine in ten by under 100."}, "notes": ["BoltzTraP2 interpolated the bands from 173 k-points that symmetry leaves distinct, and misses further points near the edges by about 2 meV.", "Each mass is that of one parabolic band with as many electrons and the same conductivity or Seebeck coefficient. Those are of the electrons alone, and count the undoped crystal's own among them.", "While one sign of carrier conducts, the coefficient depends on how the relaxation time changes with energy, and not on its length. The second set of values has scattering in proportion to the density of states, which in doped crystals missed measurements by more, nearly always falling short, and sometimes had the wrong sign.", "Doping only moves the Fermi level in the static crystal's bands, which is crude at 10²¹ per cm³. Phonon drag and polarons are left out, and whether the crystal can be so doped or so heated isn't calculated."], "caution": "Some of these results are doubtful; see the notes after them.", "structure": {"cell": {"a": 4.521, "c": 7.688}, "sites": [["Ba", "1a", 0, 0, 0], ["Cd", "2d", "1/3", "2/3", 0.3708], ["As", "2d", "1/3", "2/3", 0.7367]], "relaxed_in": "r²SCAN+rVV10", "starting_structure": "a calculated one from the Materials Project"}, "values": {"net_doping_per_cm3": [1e+18, 1e+19, 1e+20, 1e+21], "seebeck_coefficient_microvolt_per_K": {"300 K": [-378, -187, -46, null], "600 K": [-454, -259, -90, null], "900 K": [-393, -307, -132, null]}, "seebeck_coefficient_with_scattering_by_density_of_states_microvolt_per_K": {"300 K": [-331, -153, -24, null], "600 K": [-415, -222, -55, null], "900 K": [-395, -262, -82, null]}, "seebeck_coefficient_by_axis_microvolt_per_K": {"a": {"300 K": [-378, -187, -44, null], "600 K": [-452, -257, -87, null], "900 K": [-413, -304, -129, null]}, "c": {"300 K": [-374, -222, -124, null], "600 K": [-588, -409, -177, null], "900 K": [67, -416, -217, null]}}, "conductivity_over_relaxation_time_1e18_per_ohm_m_s": {"300 K": [0.19, 1.9, 14, null], "600 K": [0.17, 1.7, 14, null], "900 K": [0.21, 1.5, 13, null]}, "conductivity_over_relaxation_time_by_axis_1e18_per_ohm_m_s": {"a": {"300 K": [0.29, 2.8, 21, null], "600 K": [0.25, 2.5, 20, null], "900 K": [0.3, 2.2, 18, null]}, "c": {"300 K": [0.0032, 0.026, 1.2, null], "600 K": [0.0058, 0.062, 1.4, null], "900 K": [0.026, 0.11, 1.5, null]}}, "undoped_seebeck_coefficient_microvolt_per_K": {"600 K": -332, "900 K": -228}, "undoped_seebeck_coefficient_with_scattering_by_density_of_states_microvolt_per_K": {"600 K": -388, "900 K": -334}, "undoped_seebeck_coefficient_by_axis_microvolt_per_K": {"a": {"600 K": -413, "900 K": -293}, "c": {"600 K": 656, "900 K": 426}}, "undoped_conductivity_over_relaxation_time_1e18_per_ohm_m_s": {"600 K": 0.0075, "900 K": 0.12}, "undoped_conductivity_over_relaxation_time_by_axis_1e18_per_ohm_m_s": {"a": {"600 K": 0.01, "900 K": 0.17}, "c": {"600 K": 0.0017, "900 K": 0.034}}, "undoped_carriers_of_each_sign_per_cm3": {"600 K": 3.2e+16, "900 K": 6.1e+17}, "fermi_level_above_the_conduction_band_bottom_eV": {"300 K": [-0.05, 0.02, 0.18, null], "600 K": [-0.15, -0.03, 0.17, null], "900 K": [-0.26, -0.1, 0.14, null]}, "conductivity_mass_in_electron_masses": {"300 K": [0.14, 0.15, 0.2, null], "600 K": [0.17, 0.17, 0.21, null], "900 K": [0.19, 0.19, 0.22, null]}, "seebeck_mass_in_electron_masses": {"300 K": [0.41, 0.4, 0.33, null], "600 K": [0.37, 0.37, 0.34, null], "900 K": [0.36, 0.36, 0.37, null]}, "highest_power_factor_over_relaxation_time_1e10_W_per_m_K2_s": {"300 K": 6.7, "600 K": 18, "900 K": 43}, "doping_at_that_power_factor_per_cm3": {"300 K": 1e+19, "600 K": 6e+20, "900 K": 7e+20}, "seebeck_coefficient_at_that_power_factor_microvolt_per_K": {"300 K": -163, "600 K": -59, "900 K": -88}, "with_a_coefficient_of_at_least_100_microvolt_per_K": {"highest_power_factor_over_relaxation_time_1e10_W_per_m_K2_s": {"600 K": 14, "900 K": 22}, "doping_at_that_power_factor_per_cm3": {"600 K": 3e+19, "900 K": 7e+19}, "seebeck_coefficient_at_that_power_factor_microvolt_per_K": {"600 K": -164, "900 K": -155}}, "gap_of_these_bands_eV": 0.67}, "ground_state": {"method": "r²SCAN+rVV10", "program": "dft", "energy_above_hull_meV_per_atom": 0, "magnetic_order": "none"}, "notes_on_the_results": {"notes": ["The undoped crystal's own electrons and holes change the coefficient by 10 μV/K or more up to 10¹⁸ per cm³ at 900 K, and the second set's often at heavier doping and lower temperature too. Those values hang on the gap, and on giving electrons and holes the same relaxation time. r²SCAN usually makes a gap too narrow. HSE06 gives these bands a gap of 0.88 eV.", "The bands have a gap of 0.67 eV, against a gap of 0.76 eV without spin–orbit coupling.", "Within 0.3 eV of their bottom, the conduction bands have minima at A (one valley), at Γ (one valley, 0.01 eV higher) and at Γ (one valley, 0.12 eV higher). Valleys with a barrier of under 15 meV between them count as one.", "The undoped values hang on the gap, and the coefficient above all on the assumption that electrons and holes have the same relaxation time. At 600 K they hold only for a perfect crystal, since a real one's defects can outnumber so few carriers. At 300 K the gap is too wide for the sums to give them.", "A null Seebeck coefficient at one doping is where the Fermi level would lie over 0.5 eV beyond the gap, which wasn't calculated.", "The values without an axis are for grains of all orientations side by side. It can conduct under 5% as well along c as it does at best, so the coefficient there is of little use, and a few carriers of the other sign can set it.", "The highest power factor is sought among the dopings of 10¹⁷ to 10²¹ per cm³ that give the coefficient the carriers' own sign, and leave the Fermi level within 0.5 eV of the gap. At 600 and 900 K it is still rising at one of those limits. At 600 and 900 K its coefficient is under 100 μV/K in size, so the carriers' own conduction of heat would leave a poor thermoelectric.", "The remaining notes are on the crystal's structure and ground state.", "Learned potentials relaxed some other structures of this formula and put them higher, and DFT didn't calculate them, so one may still be lower.", "At its size, the gap in r²SCAN+rVV10 is typically 20 to 40% too narrow, by our tests, and can be under half the real one."]}, "run_times": {"this_property": ["r²SCAN single point, 2 runs (5 atoms): 4 s (75 k-points) and 6 s (320 k-points) on 4 vCPUs (AMD EPYC).", "r²SCAN single point with band energies, 5 runs (5 atoms, 196 k-points): from 5 s (bands at 6 k-points) to 11 s (bands at 118 k-points) on 4 vCPUs (AMD EPYC), summing to 35 s.", "r²SCAN+SOC single point with band energies, 4 runs (5 atoms, 196 k-points): from 7 s (bands at 40 k-points) to 15 s (bands at 72 k-points) on 16 vCPUs (AMD EPYC), summing to 43 s.", "BoltzTraP2, band interpolation and Boltzmann transport (5 atoms, 7 bands, 173 irreducible k-points): 17 s on 4 vCPUs (Intel Xeon).", "BoltzTraP2, band interpolation and search for valleys (5 atoms, 7 bands, 173 irreducible k-points): 16 s on 4 vCPUs (Intel Xeon).", "Together these used 17 vCPU-minutes."]}}